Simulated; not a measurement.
{"formula": "Ba2ZnF8", "space_group": "C2/m", "property": "magnetic ordering temperature, exchange couplings and magnons", "method": {"name": "r²SCAN linear response, with a classical Monte Carlo", "program": "The DFT code and UppASD 6.0.2", "known_error": "Our tests had too few crystals with such spins to give its error."}, "notes": ["These values belong to the calculated collinear order, which may well not be the real one, and another order would have others.", "The spins are turned slightly, with all the electrons free to relax, and the energy is mapped on E = −Σ J e·e over pairs of unit vectors, so a positive J favours parallel spins.", "The response is on a k-mesh of 135 points, with 232 empty bands and a smearing of 0.05 eV.", "The Curie–Weiss temperature is much rougher than an ordering temperature, and can have the wrong sign where couplings compete.", "An element's sites are numbered as they come in the structure.", "The remaining notes are on the crystal's structure and ground state.", "Where the moments lie on non-metals, the gap in r²SCAN can be far narrower than a hybrid functional's.", "r²SCAN can choose the wrong magnetic order, or give one to a crystal that really has none."], "caution": "Some of these results are doubtful; see the notes after them.", "structure": {"cell": {"a": 14.852, "b": 4.562, "c": 5.09, "beta": 110.14}, "sites": [["Ba", "4i", 0.3334, 0, 0.3263], ["Zn", "2a", 0, 0, 0], ["F", "4i", 0.0803, 0, 0.3698], ["F", "4i", 0.1126, 0, 0.9168], ["F", "4i", 0.2698, 0, 0.757], ["F", "4i", 0.4979, 0, 0.1854]], "relaxed_in": "r²SCAN", "starting_structure": "a calculated one from the Alexandria database"}, "values": {"neel_temperature_K": null}, "ground_state": {"method": "r²SCAN", "program": "dft", "energy_above_hull_meV_per_atom": 60, "magnetic_order": "antiferromagnetic"}, "notes_on_the_results": {"notes": ["None of the figures below is given as a value, since its spins lie on molecules or small clusters, whose atoms turn together, and the model takes each atom for a spin of its own.", "In this calculation it is an insulator. Its spins are Zn 1.00 and F4 0.49 μB, with what they induce around them. The moments on F1 (0.17 μB) and F2 (0.15 μB) count as induced, and not as spins.", "The chief couplings in meV, each with the first atom's number of such neighbours and how their spins lie: F4–F4 +367.1 (1 at 1.91 Å, parallel), +1.3 (1 at 3.18 Å, opposed), −1.3 (2 at 5.09 Å, opposed); Zn–F4 −0.08 (4 at 2.47 Å, parallel); Zn–Zn +0.01 (8 at 7.76 Å, half opposed).", "All of one atom's couplings add up to: Zn −1.34, F4 +369 meV. In such a sum each counts as positive where it favours this order. The model fades them out between 7 and 14 Å, and each sum is of the faded ones, though the chief couplings are given whole. In the model, parallel spins lie 0.88 meV per spin above this order, with the structure held.", "Cooled in UppASD, the model ends in a spiral or canted state, 0.12 meV per spin below this order. That gain is 0.1% of the cooled state's energy. In that state the Zn–F4 pairs at 2.47 Å that are parallel in this order have a mean cosine of −0.22, and the Zn–F4 pairs at 4.72 Å that are opposed in this order have a mean cosine of +0.22.", "In a classical Monte Carlo (UppASD) it is disordered even at a twenty-fifth of the 1430 K of mean field, so no ordering temperature or magnons are given. Its couplings of over a twentieth of the strongest join the spins only into small groups. The Curie–Weiss temperature is +467 K for these classical spins.", "With the same couplings, quantum spins that all had one S would have mean-field and Curie–Weiss temperatures (S + 1)/S times as large as these classical ones. But the model's moments differ in size, and if the real spins do too, no such factor holds."]}, "run_times": {"this_property": ["r²SCAN single point (22 atoms, 60 k-points, spin-polarised, light settings): 8 s on 16 vCPUs (AMD EPYC).", "r²SCAN single point with exchange couplings (22 atoms, 135 k-points, spin-polarised): 12 min on 16 vCPUs (AMD EPYC).", "UppASD, classical Heisenberg Monte Carlo temperature scan with the model's ground state (6 spins and 592 couplings per cell, supercells of some thousands of spins): 20 s on 16 vCPUs (AMD EPYC).", "Together these used 3.3 vCPU-hours."]}}